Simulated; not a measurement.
{"formula": "FeI2", "space_group": "C2/m", "property": "each d shell's own U and V, and the gap and moments with them", "method": {"name": "linear response for U and V in r²SCAN, starting from the crystal as relaxed in r²SCAN+U+rVV10 (U = 2.5 eV on Fe)", "program": "dft", "settings": {"element": "Fe"}, "run_in": "r²SCAN+U+V", "as_run": ["The DFT code calculated U and V by linear response in r²SCAN, from small finite shifts of the levels, in the ground state's magnetic order and with no atom moved, and repeated that until they were self-consistent."], "by_quantity": ["band gap, spin moment of Fe: r²SCAN with its own U and V"], "in_general": "U, the repulsion within a d shell, and V, that with the ligands' p shells, come from their occupations' response to shifted levels, self-consistently in r²SCAN, on the ground state's structure and magnetic order. A U belongs to its functional and orbitals, here the 2+ ions'. Gaps missed measured ones by 0.4 eV on average in chlorides, bromides and chalcogenides, and 1 in oxides. MnF₂'s is over 3 eV too narrow. The DFT code calculates the states, their responses and each U and V. Our own scripts take means, gaps and orbitals' shares from its outputs, and the middle of any V that it gives only as a range.", "caveats": ["U and V are calculated, but the orbitals on which they act were chosen here partly for giving gaps nearer to some measured ones, perhaps including this crystal's."]}, "notes": ["The DFT code calculated U and V by linear response in r²SCAN, from small finite shifts of the levels, in the ground state's magnetic order and with no atom moved, and repeated that until they were self-consistent."], "structure": {"cell": {"a": 7.097, "b": 4.024, "c": 6.782, "beta": 90.2}, "sites": [["Fe", "2a", 0, 0, 0], ["I", "4i", 0.3333, 0, 0.7599]], "relaxed_in": "r²SCAN+U+rVV10 (U = 2.5 eV on Fe)", "starting_structure": "a calculated one from the Materials Project"}, "values": {"mean_U_by_linear_response_in_r²SCAN_in_eV": 4.3, "mean_V_to_the_ligands_by_linear_response_in_r²SCAN_in_eV": -0.16, "band_gap_by_r²SCAN+U+V_in_eV": 2.57, "band_gap_by_r²SCAN+U_with_its_own_U_and_no_V_in_eV": 2.6, "largest_moment_of_an_atom_by_r²SCAN+U+V_in_μB": 3.73}, "notes_on_the_results": {"notes": ["U: Fe 4.30 eV. V: Fe–I −0.16 eV at 2.84 Å. The Fe–I bonds of 2.88 Å take the V of those of 2.84 Å, here and in the mean, since they join the same two atoms of the cell. Where the d atoms and their ligands form no network in three dimensions, as here, the response fixes U − V much better than either, and V can come out near zero or under it.", "Even in the doubled cell that was used, the shifted atom repeats every 8.0 Å, so U and V may not have fully converged.", "Raising the d levels of one Fe atom drives electrons out of its shell at 0.0846 per eV with the potential held, and at 0.0598 once the other electrons have responded. U is roughly the difference of those two rates' reciprocals.", "Occupations of the natural d orbitals, out of 1: Fe, 6.20 electrons, majority 1.00 × 5 and minority 0.98, 0.12, 0.08, 0.01 × 2.", "Band gap: U and V give 2.57 eV, the same U alone gives 2.60 eV, and plain r²SCAN gives 0.50 eV.", "Moments within atomic spheres, with U and V, with the same U alone and with neither, in turn: Fe 3.73, 3.72 and 3.55 μB.", "Within 0.3 eV of the k-mesh's band edges, the valence band is 95% I p and 5% Fe d, and the conduction band 88% Fe d. Here d is counted on the 2+ ions' orbitals.", "The electrons can settle in more than one state. A run from free atoms, at a first guess of U, ends in a state 18 meV per atom above the one that was followed."]}, "run_times": {"this_calculation": ["r²SCAN+U+V self-consistent Hubbard parameters by finite-difference linear response in the cell and a supercell, with ground states and bands (48 atoms, 4 k-points, spin-polarised): 13 min on 60 vCPUs (AMD EPYC)."]}}